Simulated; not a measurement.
{"step": "CH3OH* → CH2OH* + H*", "covered_by": "(EtCp)*, 3 in the cell, or 1.9 a nm²", "abbreviations": {"EtCp": "ethylcyclopentadienyl, C7H9"}, "face": "Ir(111)", "about": "Part of a network of reactions for the thermal atomic layer deposition of Ir on itself. The slab was cut from the crystal at rev-vdW-DF2's lattice (a = 3.859 Å), and is 11.1 Å thick, with its lowest 67% of atoms held. In rev-vdW-DF2's tests of this slab with Cl, CO and an adatom, a finer k-mesh than the energies' moved an energy of adsorption by up to 0.02 eV (1.0%), a wider cell (where the site was the same) by 0.05 eV (2.3%), and more held layers by 0.06 eV (2.9%), where the percentages are of those energies' mean size.", "method": "Plane-wave PAW DFT in our DFT code. rev-vdW-DF2 made the structures and vibrations, from starts that learned potentials proposed, and r²SCAN+rVV10, optB88-vdW and RPBE are single points on those structures. optB88-vdW is close kin to rev-vdW-DF2, so their agreement shows little. RPBE has no dispersion, so it binds large fragments too weakly, to the slab and to each other. A star marks what is adsorbed. Energies are electronic, with no zero-point energy unless they say so. PET-MAD ran with D3 dispersion. The slab is Ir150, with its lowest 100 atoms held, in a cell of 1.61 nm² by 30 Å, with a dipole correction. Its k-mesh is 2×2 shifted for structures and 3×3 shifted for energies, which are extrapolated from a Gaussian smearing of 0.2 eV. Each energy had a search for lower electronic states. rev-vdW-DF2's also tested for a magnet, and the other methods have spin only where it found one. In a bond or a structure the slab's atoms are marked (s) and the layer's (l), and z is from the slab's highest atom under the layer alone. Atoms count as bonded within 1.22 times the sum of their covalent radii plus 0.1 Å, and hollows of different stacking aren't told apart. Wavenumbers are with the slab held still, so by the reduced mass the stretch of a bond to one of its atoms is too low, by up to about half where that atom is much the lighter. The layer is held still too, so the stretch of a heavy atom's bond to one of its light atoms can be several times too low. The layer's copies are spectators, and whatever the equation names is added to them. Every structure has that same count, which stay whole on the slab but are arranged anew, and its energy is taken against the layer alone, as its own search arranged it, which needn't be the lowest way. What is added can squeeze the spectators into the rest of a small cell, which can cost more than on a wide face at this coverage. Only a metal atom that is added, bare or in a complex, may bond to spectators, and not if one of its ligands is their like. Any other bond to one counts as another species, and so as another step. Whether such a layer would form, or last at a process's temperature, isn't tested here. Each reactant and product is at its lowest found, in a cell of its own with the whole layer.", "the_layer_alone_in_rev-vdW-DF2": {"copies_by_their_bonds": {"C to 1 Ir (×5)": 3}}, "search": "The learned potential PET-MAD began 18 scans and 40 guesses with the bonds half made, tried tops in 112 further arrangements of the spectators, and refined the lowest. DFT tried 3 of its lowest paths, and a lower one may exist. Moves between sites, of the spectators too, are taken to be faster than the step.", "known_errors": ["Against 15 barriers of small molecules on Ru, Rh, Ir and NiAl, derived from measurements (three are those of functionals that match molecular beams, one of them RPBE), the mean absolute error was 0.41 eV (46% of the mean size) in rev-vdW-DF2, 0.50 (55%) in r²SCAN+rVV10, 0.35 (39%) in optB88-vdW and 0.16 (18%) in RPBE. On average rev-vdW-DF2 put the 7 from the gas 0.56 eV (77%) too low, the 5 splittings on the surface 0.29 eV (31%) too low and the 3 recombinations 0.28 eV (22%) too high. In rev-vdW-DF2, 29 differences between them of over 0.2 eV (0.87 on average) were 58% off, and 86% had the right sign. So rev-vdW-DF2 missed our pass mark (0.2 eV and 25%, with differences under 50% off and 85% right in sign). RPBE met it. Trends between faces are barely tested. No measured case had a halogen, a precursor or a large ligand, or was on Mo or a silicide.", "That check is of clean faces. Among spectators only two values were checked, water's binding among O on Ru and CO's barrier to burning among O on Rh (with 0.44 of a layer, against the measured 0.5), and the mean absolute error was 0.18 eV (20% of the mean size) in rev-vdW-DF2, 0.33 (37%) in r²SCAN+rVV10, 0.18 (21%) in optB88-vdW and 0.27 (30%) in RPBE. These are too few for a pass.", "A lower arrangement may exist. A fragment that is no step's reactant has seldom had such a start.", "Of 161 random states and tops on covered faces, a search twice as long from another seed found one lower by over 0.1 eV for 29 (18%), by 1.12 eV at most, and only a higher one for 25. It found one for 1 of the 2 that had none.", "In 14 random cases with no spin in the narrower cells, VASP's r²SCAN+rVV10 gave the saddles' heights over their two ends within 0.008 eV of this program's on average (1.0% of their mean size), and 0.04 eV at worst."], "outcome": "The top is a saddle that was converged on DFT's forces, with a negative curvature along its mode. DFT relaxations from its two sides gave the structures before and after it. Those could stop at 0.05 eV/Å, so either may be a shelf and no true minimum.", "top_above_the_reactants_eV": {"covered": {"rev-vdW-DF2": 0.73, "r²SCAN+rVV10": 0.68, "optB88-vdW": 0.81, "RPBE": 0.84, "range": "0.16 eV, 21% of their mean size (0.13 eV without RPBE)"}, "clean": {"rev-vdW-DF2": 0.72, "r²SCAN+rVV10": 0.75, "optB88-vdW": 0.81, "RPBE": 0.75}}, "top_above_the_free_molecule_eV": {"covered": {"rev-vdW-DF2": 0.15, "r²SCAN+rVV10": 0.01, "optB88-vdW": 0.15, "RPBE": 1.02, "range": "1.01 eV, 304% of their mean size (0.14 eV without RPBE)", "signs": "too near zero to tell"}, "clean": {"rev-vdW-DF2": 0.02, "r²SCAN+rVV10": -0.15, "optB88-vdW": 0.08, "RPBE": 0.71}}, "top_above_the_products_eV": {"covered": {"rev-vdW-DF2": 0.75, "r²SCAN+rVV10": 0.8, "optB88-vdW": 0.76, "RPBE": 1.24, "range": "0.49 eV, 55% of their mean size (0.05 eV without RPBE)"}, "clean": {"rev-vdW-DF2": 0.95, "r²SCAN+rVV10": 1.07, "optB88-vdW": 0.97, "RPBE": 0.76}}, "reaction_energy_eV": {"covered": {"rev-vdW-DF2": -0.02, "r²SCAN+rVV10": -0.12, "optB88-vdW": 0.06, "RPBE": -0.4, "range": "0.46 eV, 307% of their mean size (0.18 eV without RPBE)", "signs": "differ"}, "clean": {"rev-vdW-DF2": -0.22, "r²SCAN+rVV10": -0.32, "optB88-vdW": -0.16, "RPBE": -0.01}}, "rise_of_the_top_from_the_clean_face_eV": {"rev-vdW-DF2": 0.14, "r²SCAN+rVV10": 0.16, "optB88-vdW": 0.07, "RPBE": 0.31, "range": "0.24 eV, 141% of their mean size (0.09 eV without RPBE)", "signs": "agree"}, "rates": {"about": "By transition-state theory, at kT/h over the highest in free energy of the top and the two sides, with no tunnelling, diffusion or count of equivalent paths. Where two fragments meet, a constant is per site, and is to be multiplied by both coverages. The adsorbate's atoms vibrate harmonically on a rigid slab, with imaginary modes and those under 50 cm⁻¹ raised to that, which understates the entropy of what is loosely bound. They leave out the layer's own vibrations and the entropy of its arrangements.", "°C": [200, 300, 400], "forward": {"rev-vdW-DF2_zero_point_change_to_the_top_eV": -0.13, "rev-vdW-DF2_prefactor_over_the_top_at_300_°C_per_s": "5.9e+11", "log10_rate_constant_per_s": {"rev-vdW-DF2": [5.3, 6.5, 7.3], "r²SCAN+rVV10": [5.9, 6.9, 7.6], "optB88-vdW": [4.4, 5.7, 6.7], "RPBE": [4.2, 5.5, 6.5], "range": [1.7, 1.4, 1.1], "range_without_RPBE": [1.5, 1.2, 0.9]}}, "backward": {"rev-vdW-DF2_zero_point_change_to_the_top_eV": -0.04, "rev-vdW-DF2_prefactor_over_the_top_at_300_°C_per_s": "2.6e+13", "log10_rate_constant_per_s": {"rev-vdW-DF2": [5.8, 7.2, 8.2], "r²SCAN+rVV10": [5.3, 6.7, 7.8], "optB88-vdW": [5.7, 7.1, 8.1], "RPBE": [0.6, 2.9, 4.5], "range": [5.2, 4.3, 3.7], "range_without_RPBE": [0.5, 0.5, 0.4]}}, "from_the_gas": {"about": "Of an ideal gas that is trapped at every collision, and then either leaves or takes this step, on 15 sites a nm². It assumes a free way to where the path begins, which may be a ready hole in the layer, so the real chance may be orders of magnitude lower.", "collisions_per_site_and_s_at_10_Pa": [14000.0, 13000.0, 12000.0], "log10_chance_per_collision_if_the_way_in_is_free": {"rev-vdW-DF2": [-4.4, -4.2, -4.0], "r²SCAN+rVV10": [-2.9, -3.0, -2.9], "optB88-vdW": [-4.4, -4.2, -4.0], "RPBE": [-13.6, -11.8, -10.5], "range": [10.7, 8.8, 7.6], "range_without_RPBE": [1.5, 1.2, 1.1]}}}, "in_rev-vdW-DF2": {"apart": {"CH3OH*": "no bond to the slab", "CH2OH*": "C to 1 Ir", "H*": "H to 1 Ir"}, "along_the_path": {"before": {"eV_against_the_top_on_the_structures_mesh": -0.71, "parting_C1–H3_Å": 1.1, "bonded": "no bond to the slab"}, "top": {"eV_against_the_top_on_the_structures_mesh": 0.0, "parting_C1–H3_Å": 1.51, "bonded": "C to 1 Ir; H to 1 Ir"}, "after": {"eV_against_the_top_on_the_structures_mesh": -0.51, "parting_C1–H3_Å": 2.29, "bonded": "C to 1 Ir; H to 2 Ir"}}, "at_the_top": {"bonds_to_the_slab_Å": {"C1–Ir(s)": [2.34], "H3–Ir(s)": [1.65]}, "own_bonds_Å": {"C1–H2": 1.1, "C1–H4": 1.1, "C1–O5": 1.38, "O5–H6": 0.99}, "bader_charge_e": 0.03, "bader_charges_e": {"C1": 0.45, "H2": 0.04, "H3": 0.03, "H4": 0.06, "O5": -1.07, "H6": 0.53}, "work_function_eV": {"the_layer_alone": 3.85, "with_it": 3.95}, "wavenumbers_cm-1": "781i 69 95 125 224 382 476 514 765 1033 1124 1164 1339 1414 1945 2924 2980 3252", "to_the_nearest_spectators_Å": ["H4–H(l) 2.64", "H6–H(l) 2.77", "O5–H(l) 3.03"], "structure_Å": "C1 0.00 0.00 2.26; H2 -0.87 0.18 2.91; H3 -0.82 0.82 1.30; H4 0.18 -1.08 2.20; O5 1.06 0.76 2.72; H6 1.79 0.66 2.06; Ir(s) -0.20 0.14 -0.07; H(l) 2.61 -2.11 2.34; H(l) 4.45 1.37 2.35; H(l) 1.34 3.60 3.74"}}, "notes": ["CH3OH* is bound differently on the clean face (O to 1 Ir), so the two faces' values are of unlike states.", "Some of the clean face's values are from a cell of another width.", "In RPBE the reactant lies above the free molecule at this structure, so barriers and rates from that state mean little there."], "doubts": ["The barrier to getting through the layer from the gas has no estimate here, and may be what limits this step."], "run_times": ["a search for a fragment's layers with the learned potential PET-MAD (262 atoms): 4,219 s on 16 vCPUs (AMD EPYC).", "anneals by molecular dynamics, and relaxations with a learned potential, and not DFT (198 atoms): 129 s on one shared H100.", "relaxations with a learned potential, and not DFT (198 atoms): 2 s on one shared H100.", "rev-vdW-DF2 relaxation of a slab in our DFT code, 4 runs (198 atoms): 288 to 540 s each on 16 vCPUs (AMD EPYC).", "a run of our DFT code that needed more memory, 2 runs (198 atoms): 354 to 375 s each on 16 vCPUs (AMD EPYC).", "rev-vdW-DF2 single point on a slab in our DFT code, with a search for lower electronic states, 3 runs (198 to 204 atoms): 757 to 1,626 s each on 32 vCPUs (AMD EPYC, Intel Xeon).", "a search for a fragment's poses with the learned potential PET-MAD (156 atoms): 362 s on 16 vCPUs (AMD EPYC).", "a search for a step's saddles with the learned potential PET-MAD, 2 runs (156 to 204 atoms): 3,158 to 3,658 s each on 16 vCPUs (AMD EPYC, Intel Xeon).", "a search for a fragment's poses among spectators with the learned potential PET-MAD (204 atoms): 919 s on 16 vCPUs (AMD EPYC).", "rev-vdW-DF2 search for a saddle and its ends in our DFT code, with the learned potential PET-MAD choosing the steps (204 atoms): 5,013 s on 16 vCPUs (Intel Xeon).", "r²SCAN+rVV10 single point on a slab in our DFT code, with a search for lower electronic states (198 atoms): 1,107 s on 16 vCPUs (AMD EPYC).", "optB88-vdW single point on a slab in our DFT code, with a search for lower electronic states (198 atoms): 340 s on 16 vCPUs (AMD EPYC).", "RPBE single point on a slab in our DFT code, with a search for lower electronic states (198 atoms): 311 s on 16 vCPUs (AMD EPYC).", "rev-vdW-DF2 single point on a slab in our DFT code, with a search for lower electronic states (198 atoms): 130 s on 16 vCPUs (AMD EPYC).", "r²SCAN+rVV10 single point on a slab in our DFT code, with a search for lower electronic states (204 atoms): 590 s on 32 vCPUs (AMD EPYC).", "optB88-vdW single point on a slab in our DFT code, with a search for lower electronic states (204 atoms): 133 s on 32 vCPUs (AMD EPYC).", "RPBE single point on a slab in our DFT code, with a search for lower electronic states (204 atoms): 104 s on 32 vCPUs (AMD EPYC).", "rev-vdW-DF2 force constants of an adsorbate by finite differences in our DFT code (204 atoms): 4,718 s on 16 vCPUs (Intel Xeon)."]}